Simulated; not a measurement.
{"material": "Ni(111) on LiYF₄(112) (scheelite structure)", "family": "metal films on oxides and halides", "design": {"metal": "Ni(111)", "substrate": "LiYF4(112)"}, "interface": "Ni(111) on LiYF₄(112) (scheelite structure)", "metal_structure": "fcc", "model": "A clean film on a clean face, at 0 K. It is strained to a common cell with at least six of its atoms to a layer, and never to a smaller one or a multiple of that, even where the two lattices match, so it usually meets the face at many different sites. The work of adhesion is the work to part them, or twice the metal's surface energy if that is less. The contact angle follows from it by the Young–Dupré equation.", "method": "r²SCAN+rVV10 with PAW at 450 eV, in the DFT code. The learned potential PET-MAD searched for the face's reconstruction and the film's placing, and DFT relaxed the lowest that it found, with the ceramic's lower half held and the film's outer layers rigid. There is no dipole correction. Each material's crystal and surface energy, and an insulator's band edges, were calculated once beforehand, and aren't among this design's timed runs.", "check_against_measurements": {"summary": "The work of adhesion was compared with published wetting, mostly read at second hand (Harding 1970, Ogino 1973, Li 1992, Gladkikh 2015, and others). Nearly all is of liquid drops, whose works were divided by 0.78, the median ratio of the liquids' measured tensions to the calculated surface energies. On 46 pairs, changes were 0.73 J/m² off, against 0.84 for predicting none, but changes of substrate alone were no better than predicting none, and Fe, Co and Ni on silica came out about 1 J/m² too low. So the least change is supported only for a change of metal. A single contact angle, fitted to all pairs, does better, at 0.60. Pairs that reacted in the laboratory were left out, though some are allowed here, such as Ti on MgO. The angle was not scored, and the height and the barrier are unchecked. Three pairs that were found later, on Y₂O₃ and BaTiO₃, were missed by 0.4 to 0.6 J/m², and leave those figures nearly as they are. Only 16 of the listed crystals were compared, so the rest are unchecked, as are films of Sb, Bi and compounds.", "properties": {"work of adhesion": {"bar": "missed, with an error in a change of 0.73 J/m² where at most 0.45 was allowed, and 73% of signs right where 80% were needed", "least_change_taken_as_resolved": "0.8 J/m²"}}, "failed": {"a work of adhesion's change between two substrates": "an error in a change of 0.68 J/m², against a bar of 0.45 and 0.60 for predicting no change"}}, "known_limit": "The work to part is the strained film's, while the metal's surface energy is the unstrained one. The contact angle, the cap on the work of adhesion and any interface energy therefore mix the two, and may be biased where the strain changes the film's area by over 5%, as it does in this cell. The size of that bias wasn't calculated.", "warnings": ["The pair was screened for reactions by a potential with no spin, which can miss this metal's."], "work_of_adhesion_J_per_m2": 0.6, "work_to_part_J_per_m2": 0.6, "work_to_part_before_sides_relax_J_per_m2": 0.84, "work_to_part_by_PET_MAD_J_per_m2": 0.4, "given_back_as_sides_relax_J_per_m2": {"film": 0.05, "ceramic": 0.2}, "contact_angle_degrees": 139, "metal_surface_energy_J_per_m2": 2.47, "ceramic_surface_energy_mean_of_both_faces_J_per_m2": 0.75, "first_layer_above_highest_ceramic_atom_angstrom": 1.99, "first_layer_to_nearest_ceramic_atom": {"Ni–F": {"least_angstrom": 2.03, "mean_angstrom": 2.71, "film_atoms": 17, "film_atoms_near_the_least": 6, "near_means_within_angstrom": 0.35}, "Ni–Li": {"least_angstrom": 3.12, "mean_angstrom": 3.66, "film_atoms": 17, "film_atoms_near_the_least": 6, "near_means_within_angstrom": 0.35}, "Ni–Y": {"least_angstrom": 3.1, "mean_angstrom": 3.68, "film_atoms": 17, "film_atoms_near_the_least": 6, "near_means_within_angstrom": 0.35}}, "in_the_top_angstrom_of_a_cell_of_the_bare_face": "4 F", "area_angstrom2": 93.8, "film_principal_strains": [0.0689, -0.0073], "angle_as_laid_between_film_shortest_in_plane_bond_and_face_shortest_repeat_degrees": 20.5, "k_mesh": [4, 2, 1], "electron_barrier_with_HSE06_edges_eV": 4.1, "ceramic_HSE06_gap_on_its_mesh_eV": 10.41, "barrier_range_over_the_middle_atoms_eV": 0.62, "barrier_definition": "The bulk's HSE06 conduction edge, lined up on the electrostatic potential at the slab's middle atoms, less the slab's r²SCAN+rVV10 Fermi level. The range is the span of those atoms' line-ups. That span is between single sites of a thin, relaxed slab, and isn't the mean's error. In 173 test designs the innermost atoms alone moved the mean by at most about 0.25 eV.", "bulk_HSE06_and_r2SCAN_edges_seconds_on_16_CPUs": 134, "crystals": ["LiYF₄ is indexed in I41/a, with a = 5.135 Å, c = 10.692 Å, as DFT relaxed it. It started from the Crystallography Open Database's entry 2001129, which PET-MAD relaxed first."], "structure_relaxed_by_PET_MAD": {"cell_angstrom": [[0.0, 6.462, 0.0], [-14.523, 0.0, 0.0], [0.0, 0.0, 27.118]], "elements": ["F", "F", "F", "F", "F", "F", "F", "F", "Li", "Li", "Li", "Li", "Y", "Y", "Y", "Y", "F", "F", "F", "F", "F", "F", "F", "F", "F", "F", "F", "F", "F", "F", "F", "F", "Li", "Li", "Li", "Li", "Y", "Y", "Y", "Y", "F", "F", "F", "F", "F", "F", "F", "F", "F", "F", "F", "F", "F", "F", "F", "F", "Li", "Li", "Li", "Li", "Y", "Y", "Y", "Y", "F", "F", "F", "F", "F", "F", "F", "F", "Ni", "Ni", "Ni", "Ni", "Ni", "Ni", "Ni", "Ni", "Ni", "Ni", "Ni", "Ni", "Ni", "Ni", "Ni", "Ni", "Ni", "Ni", "Ni", "Ni", "Ni", "Ni", "Ni", "Ni", "Ni", "Ni", "Ni", "Ni", "Ni", "Ni", "Ni", "Ni", "Ni", "Ni", "Ni", "Ni", "Ni", "Ni", "Ni", "Ni", "Ni", "Ni", "Ni", "Ni", "Ni", "Ni", "Ni", "Ni", "Ni", "Ni", "Ni", "Ni", "Ni", "Ni", "Ni", "Ni", "Ni", "Ni", "Ni", "Ni", "Ni", "Ni", "Ni", "Ni", "Ni", "Ni", "Ni", "Ni"], "positions_angstrom": [[-1.198, 0.809, 5.5], [-8.459, 0.809, 5.5], [-5.635, 1.029, 5.938], [-12.896, 1.029, 5.938], [-3.721, 5.167, 5.834], [-10.982, 5.167, 5.834], [-7.106, 4.51, 6.214], [-14.367, 4.51, 6.214], [-5.363, 5.692, 6.499], [-12.624, 5.692, 6.499], [-3.734, 2.269, 6.659], [-10.995, 2.269, 6.659], [-1.832, 5.529, 6.69], [-9.093, 5.529, 6.69], [-14.495, 2.245, 6.705], [-7.234, 2.245, 6.705], [-2.033, 3.228, 6.669], [-9.295, 3.228, 6.669], [-5.236, 2.961, 7.533], [-12.498, 2.961, 7.533], [-3.098, 0.779, 7.56], [-10.359, 0.779, 7.56], [-0.351, 0.409, 7.892], [-7.612, 0.409, 7.892], [-5.026, 5.452, 8.483], [-12.287, 5.452, 8.483], [-2.23, 5.169, 8.842], [-9.491, 5.169, 8.842], [-0.229, 3.07, 8.804], [-7.491, 3.07, 8.804], [-3.422, 2.619, 9.544], [-10.683, 2.619, 9.544], [-1.815, 3.574, 9.684], [-9.077, 3.574, 9.684], [0.0, 0.343, 9.683], [-7.261, 0.343, 9.683], [-5.446, 3.574, 9.684], [-12.707, 3.574, 9.684], [-3.631, 0.343, 9.683], [-10.892, 0.343, 9.683], [-5.659, 1.305, 9.87], [-12.914, 1.292, 9.842], [-1.607, 0.766, 10.601], [-8.888, 0.796, 10.624], [-6.857, 5.191, 10.519], [-14.145, 5.152, 10.543], [-4.059, 4.953, 10.902], [-11.342, 4.971, 10.92], [-1.418, 3.316, 11.533], [-8.676, 3.401, 11.514], [-5.859, 3.181, 11.864], [-13.149, 3.105, 11.804], [-3.856, 1.045, 11.92], [-11.14, 1.058, 11.959], [-7.071, 0.639, 12.63], [-14.277, 0.465, 12.64], [-5.466, 1.56, 12.677], [-12.768, 1.555, 12.714], [-3.682, 4.647, 12.772], [-10.924, 4.755, 12.77], [-1.828, 1.444, 12.748], [-9.136, 1.579, 12.773], [-14.525, 4.7, 12.676], [-7.257, 4.837, 12.647], [-2.029, 5.653, 12.912], [-9.276, 5.763, 12.966], [-5.322, 5.218, 13.561], [-12.59, 4.902, 13.67], [-3.083, 3.033, 13.644], [-10.398, 3.197, 13.638], [-0.266, 2.748, 13.745], [-7.669, 2.994, 13.794], [-8.588, 5.805, 15.721], [-7.738, 9.953, 15.736], [-6.91, 7.64, 15.796], [-11.14, 6.217, 15.782], [-10.305, 10.308, 15.685], [-9.481, 8.01, 15.838], [-13.8, 6.592, 15.778], [-12.851, 4.359, 15.685], [-12.064, 8.442, 15.813], [-16.329, 6.957, 15.772], [-15.458, 4.735, 15.817], [-14.615, 8.886, 15.712], [-18.853, 7.328, 15.789], [-17.974, 5.092, 15.833], [-17.241, 9.249, 15.679], [-20.495, 5.418, 15.66], [-19.752, 9.56, 15.835], [-8.27, 7.221, 17.711], [-7.382, 4.956, 17.628], [-6.572, 9.126, 17.71], [-10.85, 7.627, 17.723], [-9.969, 5.323, 17.656], [-9.116, 9.529, 17.684], [-13.428, 8.032, 17.686], [-12.546, 5.752, 17.682], [-11.68, 9.935, 17.663], [-15.963, 8.418, 17.652], [-15.111, 6.129, 17.714], [-14.21, 10.317, 17.659], [-18.499, 8.769, 17.698], [-17.659, 6.496, 17.72], [-16.813, 4.199, 17.702], [-20.224, 6.855, 17.699], [-19.377, 4.582, 17.695], [-7.923, 8.687, 19.617], [-7.069, 6.406, 19.617], [-6.214, 4.126, 19.617], [-10.486, 9.067, 19.617], [-9.631, 6.787, 19.617], [-8.777, 4.506, 19.617], [-13.048, 9.448, 19.617], [-12.194, 7.167, 19.617], [-11.34, 4.886, 19.617], [-15.611, 9.828, 19.617], [-14.757, 7.547, 19.617], [-13.903, 5.266, 19.617], [-18.174, 10.208, 19.617], [-17.32, 7.927, 19.617], [-16.466, 5.646, 19.617], [-19.883, 8.307, 19.617], [-19.028, 6.026, 19.617], [-8.492, 5.9, 21.618], [-7.638, 10.081, 21.618], [-6.784, 7.8, 21.618], [-11.055, 6.28, 21.618], [-10.201, 10.461, 21.618], [-9.347, 8.18, 21.618], [-13.618, 6.66, 21.618], [-12.764, 4.379, 21.618], [-11.91, 8.561, 21.618], [-16.181, 7.04, 21.618], [-15.327, 4.759, 21.618], [-14.472, 8.941, 21.618], [-18.744, 7.42, 21.618], [-17.889, 5.139, 21.618], [-17.035, 9.321, 21.618], [-20.452, 5.52, 21.618], [-19.598, 9.701, 21.618]]}, "structure_relaxed_by_DFT": {"cell_angstrom": [[0.0, 6.462, 0.0], [-14.523, 0.0, 0.0], [0.0, 0.0, 27.118]], "elements": ["F", "F", "F", "F", "F", "F", "F", "F", "Li", "Li", "Li", "Li", "Y", "Y", "Y", "Y", "F", "F", "F", "F", "F", "F", "F", "F", "F", "F", "F", "F", "F", "F", "F", "F", "Li", "Li", "Li", "Li", "Y", "Y", "Y", "Y", "F", "F", "F", "F", "F", "F", "F", "F", "F", "F", "F", "F", "F", "F", "F", "F", "Li", "Li", "Li", "Li", "Y", "Y", "Y", "Y", "F", "F", "F", "F", "F", "F", "F", "F", "Ni", "Ni", "Ni", "Ni", "Ni", "Ni", "Ni", "Ni", "Ni", "Ni", "Ni", "Ni", "Ni", "Ni", "Ni", "Ni", "Ni", "Ni", "Ni", "Ni", "Ni", "Ni", "Ni", "Ni", "Ni", "Ni", "Ni", "Ni", "Ni", "Ni", "Ni", "Ni", "Ni", "Ni", "Ni", "Ni", "Ni", "Ni", "Ni", "Ni", "Ni", "Ni", "Ni", "Ni", "Ni", "Ni", "Ni", "Ni", "Ni", "Ni", "Ni", "Ni", "Ni", "Ni", "Ni", "Ni", "Ni", "Ni", "Ni", "Ni", "Ni", "Ni", "Ni", "Ni", "Ni", "Ni", "Ni", "Ni"], "positions_angstrom": [[-1.198, 0.809, 5.5], [-8.459, 0.809, 5.5], [-5.635, 1.029, 5.938], [-12.896, 1.029, 5.938], [-3.721, 5.167, 5.834], [-10.982, 5.167, 5.834], [-7.106, 4.51, 6.214], [-14.367, 4.51, 6.214], [-5.363, 5.692, 6.499], [-12.624, 5.692, 6.499], [-3.734, 2.269, 6.659], [-10.995, 2.269, 6.659], [-1.832, 5.529, 6.69], [-9.093, 5.529, 6.69], [-14.495, 2.245, 6.705], [-7.234, 2.245, 6.705], [-2.033, 3.228, 6.669], [-9.295, 3.228, 6.669], [-5.236, 2.961, 7.533], [-12.498, 2.961, 7.533], [-3.098, 0.779, 7.56], [-10.359, 0.779, 7.56], [-0.351, 0.409, 7.892], [-7.612, 0.409, 7.892], [-5.026, 5.452, 8.483], [-12.287, 5.452, 8.483], [-2.23, 5.169, 8.842], [-9.491, 5.169, 8.842], [-0.229, 3.07, 8.804], [-7.491, 3.07, 8.804], [-3.422, 2.619, 9.544], [-10.683, 2.619, 9.544], [-1.815, 3.574, 9.684], [-9.077, 3.574, 9.684], [0.0, 0.343, 9.683], [-7.261, 0.343, 9.683], [-5.446, 3.574, 9.684], [-12.707, 3.574, 9.684], [-3.631, 0.343, 9.683], [-10.892, 0.343, 9.683], [-5.658, 1.307, 9.827], [-12.913, 1.293, 9.795], [-1.618, 0.772, 10.553], [-8.893, 0.817, 10.573], [-6.862, 5.189, 10.489], [-14.156, 5.137, 10.507], [-4.074, 4.954, 10.882], [-11.348, 4.976, 10.901], [-1.402, 3.274, 11.488], [-8.66, 3.396, 11.476], [-5.858, 3.184, 11.836], [-13.146, 3.096, 11.772], [-3.877, 1.048, 11.888], [-11.158, 1.076, 11.92], [-7.081, 0.644, 12.561], [-14.292, 0.438, 12.552], [-5.479, 1.577, 12.696], [-12.805, 1.551, 12.719], [-3.705, 4.643, 12.738], [-10.95, 4.793, 12.749], [-1.834, 1.419, 12.729], [-9.147, 1.592, 12.747], [-14.561, 4.674, 12.645], [-7.284, 4.843, 12.619], [-2.061, 5.632, 12.766], [-9.299, 5.775, 12.841], [-5.353, 5.217, 13.546], [-12.621, 4.9, 13.614], [-3.05, 3.052, 13.582], [-10.37, 3.253, 13.578], [-0.23, 2.702, 13.686], [-7.637, 2.992, 13.752], [-8.566, 5.816, 15.728], [-7.71, 9.968, 15.725], [-6.871, 7.666, 15.78], [-11.107, 6.227, 15.769], [-10.28, 10.326, 15.655], [-9.453, 8.02, 15.83], [-13.76, 6.616, 15.767], [-12.826, 4.36, 15.664], [-12.018, 8.445, 15.786], [-16.298, 6.973, 15.768], [-15.43, 4.76, 15.806], [-14.574, 8.909, 15.691], [-18.824, 7.339, 15.778], [-17.937, 5.112, 15.809], [-17.183, 9.271, 15.667], [-20.47, 5.426, 15.645], [-19.691, 9.58, 15.809], [-8.245, 7.236, 17.722], [-7.386, 4.965, 17.639], [-6.545, 9.143, 17.71], [-10.83, 7.628, 17.731], [-9.965, 5.319, 17.667], [-9.101, 9.528, 17.684], [-13.394, 8.028, 17.68], [-12.523, 5.74, 17.684], [-11.672, 9.926, 17.663], [-15.94, 8.405, 17.662], [-15.084, 6.125, 17.725], [-14.213, 10.313, 17.662], [-18.484, 8.774, 17.701], [-17.645, 6.492, 17.727], [-16.789, 4.198, 17.703], [-20.21, 6.857, 17.694], [-19.357, 4.582, 17.698], [-7.922, 8.673, 19.647], [-7.067, 6.392, 19.647], [-6.213, 4.112, 19.647], [-10.484, 9.053, 19.647], [-9.63, 6.772, 19.647], [-8.776, 4.492, 19.647], [-13.047, 9.433, 19.647], [-12.193, 7.152, 19.647], [-11.339, 4.872, 19.647], [-15.61, 9.814, 19.647], [-14.756, 7.533, 19.647], [-13.901, 5.252, 19.647], [-18.173, 10.194, 19.647], [-17.318, 7.913, 19.647], [-16.464, 5.632, 19.647], [-19.881, 8.293, 19.647], [-19.027, 6.012, 19.647], [-8.491, 5.886, 21.648], [-7.637, 10.067, 21.648], [-6.782, 7.786, 21.648], [-11.054, 6.266, 21.648], [-10.2, 10.447, 21.648], [-9.345, 8.166, 21.648], [-13.617, 6.646, 21.648], [-12.762, 4.365, 21.648], [-11.908, 8.546, 21.648], [-16.18, 7.026, 21.648], [-15.325, 4.745, 21.648], [-14.471, 8.926, 21.648], [-18.742, 7.406, 21.648], [-17.888, 5.125, 21.648], [-17.034, 9.307, 21.648], [-20.451, 5.505, 21.648], [-19.597, 9.687, 21.648]]}, "run_times": ["search of a film's placings with PET-MAD (140 atoms): 204 s on 16 vCPUs (AMD EPYC).", "r²SCAN+rVV10 relaxation of a slab (140 atoms): 630 s on 60 vCPUs (Intel Xeon).", "r²SCAN+rVV10 relaxation of a slab, 4 runs (68 to 72 atoms): 41 to 286 s each on 16 vCPUs (AMD EPYC, Intel Xeon).", "r²SCAN+rVV10 levels of a slab (140 atoms): 162 s on 60 vCPUs (Intel Xeon)."]}